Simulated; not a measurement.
{"series": "Permittivity and gap: perovskite SrTiO₃ with n times 1 Ba for Sr, in the lowest arrangement found, as a (111) film at +2% biaxial strain", "what_changes": "the share", "about": "These values are gathered from the members' own records, and the series may have further members that aren't given here. A pair of members is compared in the methods that have both. The methods disagree on it if two put it in opposite orders, each by more than any stated margin, and it's otherwise too close to tell if one is within that margin. Signs are counted likewise. A percentage is null where the mean size is within the margin. Agreement between methods doesn't show that they're right.", "quantities": [{"quantity": "1000 over the static permittivity normal to the film", "methods_and_checks": [{"for": ["n = 0"], "about": "DFT in VASP at 0 K, in small ordered cells, from structures that the learned potential PET-MAD proposed. Each functional has its own relaxations. A ferroelectric cell's permittivity is that of one frozen domain. So a dopant or strain that makes it more polar can lower it here, and yet raise it at room temperature, by bringing the Curie point nearer. No such permittivity has a check against measurements. Of the checks against measurements that bear on such cells, r²SCAN+rVV10 passed 2 and missed 3, as the members' records say. Undoped SrTiO₃ is slightly ferroelectric here in r²SCAN+rVV10 and PBEsol, but not in the LDA, so a change that undoes this can raise its permittivity. The real crystal isn't polar even when cold, because of its ions' quantum motion, which is left out here."}, {"for": ["n = 1 in 4 formula units, Sr₃BaTi₄O₁₂", "n = 3 in 4 formula units, SrBa₃Ti₄O₁₂"], "about": "DFT in VASP at 0 K, in small ordered cells, from structures that the learned potential PET-MAD proposed. Each functional has its own relaxations. A ferroelectric cell's permittivity is that of one frozen domain. So a dopant or strain that makes it more polar can lower it here, and yet raise it at room temperature, by bringing the Curie point nearer. No such permittivity has a check against measurements. Of the checks against measurements that bear on such cells, r²SCAN+rVV10 passed 2 and missed 4, as the members' records say. It missed the check of changes with doping and alloying. A doped cell is one arrangement in one shape of cell, either of which can decide the sign of a change. Undoped SrTiO₃ is slightly ferroelectric here in r²SCAN+rVV10 and PBEsol, but not in the LDA, so a change that undoes this can raise its permittivity. The real crystal isn't polar even when cold, because of its ions' quantum motion, which is left out here."}], "members": [{"member": "n = 0", "note": "By formal charges, its ions' shifts give a polarisation in µC/cm² of 20.3 in r²SCAN+rVV10, 22.6 in PBEsol and 14.4 in the LDA. Its own record lists a doubt.", "r²SCAN+rVV10": 10.2, "PBEsol": 11.1, "LDA": 4.6}, {"member": "n = 1 in 4 formula units, Sr₃BaTi₄O₁₂", "note": "By formal charges, its ions' shifts give a polarisation in µC/cm² of 24 in r²SCAN+rVV10, 25.7 in PBEsol and 20.8 in the LDA. Its own record lists a doubt.", "r²SCAN+rVV10": 14.6, "PBEsol": 14.2, "LDA": 10.4}, {"member": "n = 3 in 4 formula units, SrBa₃Ti₄O₁₂", "note": "By formal charges, its ions' shifts give a polarisation in µC/cm² of 28.1 in r²SCAN+rVV10, 28.3 in PBEsol and 23.9 in the LDA. Its own record lists a doubt.", "r²SCAN+rVV10": 23.9, "PBEsol": 21.9, "LDA": 17.0}], "agreement": {"margin": 0.4, "all methods": {"on_each_member's_sign": {"agree": 3, "disagree": 0}, "on_each_pair's_order": {"agree": 3, "disagree": 0}}, "PBEsol against r²SCAN+rVV10": {"on_each_member's_sign": {"agree": 3, "disagree": 0}, "on_each_pair's_order": {"agree": 3, "disagree": 0}, "mean_difference": -0.5, "mean_absolute_difference_as_percent_of_the_mean_size": 6.8, "mean_absolute_difference_in_changes_between_members_as_percent_of_their_mean_size": 21.2}, "LDA against r²SCAN+rVV10": {"on_each_member's_sign": {"agree": 3, "disagree": 0}, "on_each_pair's_order": {"agree": 3, "disagree": 0}, "mean_difference": -5.57, "mean_absolute_difference_as_percent_of_the_mean_size": 34.3, "mean_absolute_difference_in_changes_between_members_as_percent_of_their_mean_size": 19.7}}}, {"quantity": "1000 over the mean static permittivity", "methods_and_checks": [{"for": ["n = 0"], "about": "DFT in VASP at 0 K, in small ordered cells, from structures that the learned potential PET-MAD proposed. Each functional has its own relaxations. A ferroelectric cell's permittivity is that of one frozen domain. So a dopant or strain that makes it more polar can lower it here, and yet raise it at room temperature, by bringing the Curie point nearer. No such permittivity has a check against measurements. Of the checks against measurements that bear on such cells, r²SCAN+rVV10 passed 2 and missed 3, as the members' records say. Undoped SrTiO₃ is slightly ferroelectric here in r²SCAN+rVV10 and PBEsol, but not in the LDA, so a change that undoes this can raise its permittivity. The real crystal isn't polar even when cold, because of its ions' quantum motion, which is left out here."}, {"for": ["n = 1 in 4 formula units, Sr₃BaTi₄O₁₂", "n = 3 in 4 formula units, SrBa₃Ti₄O₁₂"], "about": "DFT in VASP at 0 K, in small ordered cells, from structures that the learned potential PET-MAD proposed. Each functional has its own relaxations. A ferroelectric cell's permittivity is that of one frozen domain. So a dopant or strain that makes it more polar can lower it here, and yet raise it at room temperature, by bringing the Curie point nearer. No such permittivity has a check against measurements. Of the checks against measurements that bear on such cells, r²SCAN+rVV10 passed 2 and missed 4, as the members' records say. It missed the check of changes with doping and alloying. A doped cell is one arrangement in one shape of cell, either of which can decide the sign of a change. Undoped SrTiO₃ is slightly ferroelectric here in r²SCAN+rVV10 and PBEsol, but not in the LDA, so a change that undoes this can raise its permittivity. The real crystal isn't polar even when cold, because of its ions' quantum motion, which is left out here."}], "members": [{"member": "n = 0", "note": "By formal charges, its ions' shifts give a polarisation in µC/cm² of 20.3 in r²SCAN+rVV10, 22.6 in PBEsol and 14.4 in the LDA. Its own record lists a doubt.", "r²SCAN+rVV10": 7.3, "PBEsol": 7.5, "LDA": 3.0}, {"member": "n = 1 in 4 formula units, Sr₃BaTi₄O₁₂", "note": "By formal charges, its ions' shifts give a polarisation in µC/cm² of 24 in r²SCAN+rVV10, 25.7 in PBEsol and 20.8 in the LDA. Its own record lists a doubt.", "r²SCAN+rVV10": 12.7, "PBEsol": 12.1, "LDA": 7.7}, {"member": "n = 3 in 4 formula units, SrBa₃Ti₄O₁₂", "note": "By formal charges, its ions' shifts give a polarisation in µC/cm² of 28.1 in r²SCAN+rVV10, 28.3 in PBEsol and 23.9 in the LDA. Its own record lists a doubt.", "r²SCAN+rVV10": 23.6, "PBEsol": 21.1, "LDA": 15.6}], "agreement": {"margin": 0.4, "all methods": {"on_each_member's_sign": {"agree": 3, "disagree": 0}, "on_each_pair's_order": {"agree": 3, "disagree": 0}}, "PBEsol against r²SCAN+rVV10": {"on_each_member's_sign": {"agree": 3, "disagree": 0}, "on_each_pair's_order": {"agree": 3, "disagree": 0}, "mean_difference": -0.967, "mean_absolute_difference_as_percent_of_the_mean_size": 7.6, "mean_absolute_difference_in_changes_between_members_as_percent_of_their_mean_size": 16.6}, "LDA against r²SCAN+rVV10": {"on_each_member's_sign": {"agree": 3, "disagree": 0}, "on_each_pair's_order": {"agree": 3, "disagree": 0}, "mean_difference": -5.77, "mean_absolute_difference_as_percent_of_the_mean_size": 39.7, "mean_absolute_difference_in_changes_between_members_as_percent_of_their_mean_size": 22.7}}}, {"quantity": "the permittivity between fields of ±1 MV/cm normal to the film", "methods_and_checks": [{"for": ["n = 0"], "about": "DFT in VASP at 0 K, in small ordered cells, from structures that the learned potential PET-MAD proposed. Each functional has its own relaxations. Of the checks against measurements that bear on such cells, r²SCAN+rVV10 passed none and missed 1, as the members' records say."}, {"for": ["n = 1 in 4 formula units, Sr₃BaTi₄O₁₂", "n = 3 in 4 formula units, SrBa₃Ti₄O₁₂"], "about": "DFT in VASP at 0 K, in small ordered cells, from structures that the learned potential PET-MAD proposed. Each functional has its own relaxations. Of the checks against measurements that bear on such cells, r²SCAN+rVV10 passed none and missed 1, as the members' records say. A doped cell is one arrangement in one shape of cell, either of which can decide the sign of a change."}], "members": [{"member": "n = 0", "note": "The field switches it in every functional. Its own record lists a doubt.", "r²SCAN+rVV10": 187.0, "PBEsol": 298.0, "LDA": 328.0}, {"member": "n = 1 in 4 formula units, Sr₃BaTi₄O₁₂", "note": "The field switches it in the LDA. Its own record lists a doubt.", "r²SCAN+rVV10": 71.3, "PBEsol": 72.7, "LDA": 267.0}, {"member": "n = 3 in 4 formula units, SrBa₃Ti₄O₁₂", "note": "Its own record lists a doubt.", "r²SCAN+rVV10": 42.0, "PBEsol": 45.8, "LDA": 60.7}], "agreement": {"margin": 5.6, "all methods": {"on_each_member's_sign": {"agree": 3, "disagree": 0}, "on_each_pair's_order": {"agree": 3, "disagree": 0}}, "PBEsol against r²SCAN+rVV10": {"on_each_member's_sign": {"agree": 3, "disagree": 0}, "on_each_pair's_order": {"agree": 3, "disagree": 0}, "mean_difference": 38.7, "mean_absolute_difference_as_percent_of_the_mean_size": 38.7, "mean_absolute_difference_in_changes_between_members_as_percent_of_their_mean_size": 75.6}, "LDA against r²SCAN+rVV10": {"on_each_member's_sign": {"agree": 3, "disagree": 0}, "on_each_pair's_order": {"agree": 3, "disagree": 0}, "mean_difference": 118.0, "mean_absolute_difference_as_percent_of_the_mean_size": 118.3, "mean_absolute_difference_in_changes_between_members_as_percent_of_their_mean_size": 122.1}}}, {"quantity": "the gap, in eV", "methods_and_checks": [{"for": ["n = 0"], "about": "DFT in VASP at 0 K, in small ordered cells, from structures that the learned potential PET-MAD proposed. Each functional has its own relaxations, but for the hybrids and any G₀W₀, which are on the r²SCAN+rVV10 structures. Of the checks against measurements that bear on such cells, HSE06 passed 1 and missed none, as the members' records say."}, {"for": ["n = 1 in 4 formula units, Sr₃BaTi₄O₁₂", "n = 3 in 4 formula units, SrBa₃Ti₄O₁₂"], "about": "DFT in VASP at 0 K, in small ordered cells, from structures that the learned potential PET-MAD proposed. Each functional has its own relaxations, but for the hybrids and any G₀W₀, which are on the r²SCAN+rVV10 structures. Of the checks against measurements that bear on such cells, HSE06 passed 1 and missed none, as the members' records say. A doped cell is one arrangement in one shape of cell, either of which can decide the sign of a change."}], "members": [{"member": "n = 0", "note": "Its own record lists a doubt.", "r²SCAN+rVV10": 2.5, "PBEsol": 2.17, "LDA": 2.04, "HSE06": 3.62, "dielectric-dependent hybrid": 3.62}, {"member": "n = 1 in 4 formula units, Sr₃BaTi₄O₁₂", "note": "Its own record lists a doubt.", "r²SCAN+rVV10": 2.57, "PBEsol": 2.19, "LDA": 2.0, "HSE06": 3.68, "dielectric-dependent hybrid": 3.71}, {"member": "n = 3 in 4 formula units, SrBa₃Ti₄O₁₂", "note": "Its own record lists a doubt.", "r²SCAN+rVV10": 2.81, "PBEsol": 2.4, "LDA": 2.19, "HSE06": 3.93, "dielectric-dependent hybrid": 4.01}], "agreement": {"margin": 0.02, "all methods": {"on_each_member's_sign": {"agree": 3, "disagree": 0}, "on_each_pair's_order": {"agree": 2, "disagree": 1}}, "PBEsol against r²SCAN+rVV10": {"on_each_member's_sign": {"agree": 3, "disagree": 0}, "on_each_pair's_order": {"agree": 2, "disagree": 0, "too_close_to_tell": 1}, "mean_difference": -0.373, "mean_absolute_difference_as_percent_of_the_mean_size": 14.2, "mean_absolute_difference_in_changes_between_members_as_percent_of_their_mean_size": 25.8}, "LDA against r²SCAN+rVV10": {"on_each_member's_sign": {"agree": 3, "disagree": 0}, "on_each_pair's_order": {"agree": 2, "disagree": 1}, "mean_difference": -0.55, "mean_absolute_difference_as_percent_of_the_mean_size": 20.9, "mean_absolute_difference_in_changes_between_members_as_percent_of_their_mean_size": 51.6}, "HSE06 against r²SCAN+rVV10": {"on_each_member's_sign": {"agree": 3, "disagree": 0}, "on_each_pair's_order": {"agree": 3, "disagree": 0}, "mean_difference": 1.12, "mean_absolute_difference_as_percent_of_the_mean_size": 42.5, "mean_absolute_difference_in_changes_between_members_as_percent_of_their_mean_size": 3.2}, "dielectric-dependent hybrid against r²SCAN+rVV10": {"on_each_member's_sign": {"agree": 3, "disagree": 0}, "on_each_pair's_order": {"agree": 3, "disagree": 0}, "mean_difference": 1.15, "mean_absolute_difference_as_percent_of_the_mean_size": 43.9, "mean_absolute_difference_in_changes_between_members_as_percent_of_their_mean_size": 25.8}}}]}